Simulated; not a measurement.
{"formula": "C21H15FO2S", "space_group": "P2_1", "property": "refractive index and optical absorption", "method": {"name": "r²SCAN+rVV10 by independent particles, moved to HSE06's gap, without excitons, local fields, phonons or spin–orbit coupling", "program": "dft", "known_error": "In our tests on three crystals of molecules or rare-gas atoms the refractive index was 6 to 9% too high, partly because their relaxed cells are denser than the measured ones."}, "notes": ["Local fields, which are strong in a molecule or a molecular ion, would lower the index most along its bonds, and can halve the birefringence, though they hardly changed a carbonate's.", "The onsets rest on HSE06's gap, which is too narrow in such crystals, and leave out excitons, which lower a real edge and so take back much of that error, or reverse it. In our two tests, that gap lay 0.3 and 0.4 eV above the measured edge of absorption.", "Coordinates of k are in the reciprocal axes of the conventional cell.", "The remaining notes are on the crystal's structure and ground state.", "In a crystal of molecules, the gap in r²SCAN+rVV10 was typically 35 to 45% narrower than by G₀W₀ in our tests."], "structure": {"cell": {"a": 9.954, "b": 6.865, "c": 11.902, "beta": 108.58}, "sites": [["C", "2a", -0.0115, 0.0091, 0.078], ["C", "2a", 0.009, 0.0234, 0.8789], ["C", "2a", 0.036, 0.8363, 0.6293], ["C", "2a", 0.0712, 0.5173, 0.0437], ["C", "2a", 0.0931, 0.528, 0.2377], ["C", "2a", 0.1354, 0.0063, 0.122], ["C", "2a", 0.1564, 0.0244, 0.9247], ["C", "2a", 0.225, 0.5237, 0.2237], ["C", "2a", 0.2207, 0.0134, 0.0473], ["C", "2a", 0.3269, 0.4876, 0.8018], ["C", "2a", 0.3673, 0.5176, 0.3066], ["C", "2a", 0.362, 0, 0.5351], ["C", "2a", 0.3766, 0.0073, 0.0979], ["C", "2a", 0.3801, 0.0733, 0.6473], ["C", "2a", 0.3933, 0.4182, 0.916], ["C", "2a", 0.3915, 0.4425, 0.4209], ["C", "2a", 0.4084, 0.5691, 0.7384], ["C", "2a", 0.4453, 0.0793, 0.2118], ["C", "2a", 0.4602, 0.9273, 0.0345], ["C", "2a", 0.4727, 0.9331, 0.4993], ["C", "2a", 0.4833, 0.5802, 0.2731], ["H", "2a", 0.0403, 0.2181, 0.3816], ["H", "2a", 0.0754, 0.5004, 0.8637], ["H", "2a", 0.0738, 0.8413, 0.553], ["H", "2a", 0.1231, 0.8209, 0.7119], ["H", "2a", 0.1854, 0.993, 0.2169], ["H", "2a", 0.22, 0.0382, 0.8664], ["H", "2a", 0.2135, 0.4716, 0.7607], ["H", "2a", 0.2893, 0.1254, 0.6702], ["H", "2a", 0.3042, 0.3868, 0.4471], ["H", "2a", 0.3314, 0.3541, 0.9665], ["H", "2a", 0.3582, 0.6235, 0.6492], ["H", "2a", 0.3836, 0.1446, 0.262], ["H", "2a", 0.4106, 0.8652, 0.9472], ["H", "2a", 0.4529, 0.8737, 0.4113], ["H", "2a", 0.4661, 0.6369, 0.1847], ["O", "2a", 0.0595, 0.2192, 0.656], ["O", "2a", 0.2128, 0.5179, 0.1058], ["S", "2a", 0.053, 0.5651, 0.3701], ["F", "2a", 0.2297, -0.0073, 0.4559]], "relaxed_in": "r²SCAN+rVV10", "starting_structure": "a measured one from the Crystallography Open Database"}, "values": {"refractive_index_at_long_wavelengths": 1.9, "electronic_permittivity": 3.61, "refractive_index_at_589_nm": 1.99, "refractive_index_at_589_nm_by_polarisation": {"along b": 1.63, "at 15° from c": 1.96, "at 34° from a": 2.33}, "birefringence_at_long_wavelengths": 0.551, "birefringence_at_589_nm": 0.697, "abbe_number": 11, "onset_of_direct_absorption_at_1_per_μm_eV": 3.63, "onset_above_band_gap_eV": 0.06, "onset_of_direct_absorption_at_10_per_μm_eV": 3.63, "direct_absorption_at_589_nm_per_μm": 0, "efficiency_of_an_ideal_solar_cell_0.5_μm_thick_by_direct_absorption_percent": 0.8}, "ground_state": {"method": "r²SCAN+rVV10", "program": "dft", "energy_above_hull_meV_per_atom": 224, "magnetic_order": "none"}, "notes_on_the_results": {"notes": ["Every transition is moved up by 0.65 eV, which makes the least direct gap 3.63 eV, as in HSE06. The band gap in HSE06 is 3.57 eV, and without phonons nothing is absorbed between the two.", "The transition across r²SCAN+rVV10's least direct gap, at a point near k = (0.18, 0, 0.24), is allowed: its Kane energy 2|p|²/m is 1.87 eV, as a mean over polarisations.", "Some polarisation reaches 1 per μm at 3.63 eV, and at 3.82 eV all of them do, a spread of 0.19 eV. The first polarisation lies at 45° from a and the last at 19° from c, 83° apart.", "Up to 11 eV, the mean ε₂, smoothed by 0.1 eV, has peaks of 6.4 at 3.8 eV, 3.8 at 4.6 eV, 2.8 at 5.3 eV and 3.9 at 6.1 eV.", "The remaining notes are on the crystal's structure and ground state.", "Its volume ends 5% smaller than in the measured structure from which it began. The calculation leaves out thermal and zero-point expansion."]}, "run_times": {"this_property": ["HSE06 single point with band energies (80 atoms, 12 k-points, bands at 7 k-points): 54 s on 32 vCPUs (AMD EPYC).", "r²SCAN+rVV10 single point with independent-particle optics (80 atoms, 24 k-points, 12-point k-mesh for the optics, 313 bands, k·p interpolation between the k-points): 1.7 min on 16 vCPUs (Intel Xeon).", "r²SCAN+rVV10 single point with independent-particle optics (80 atoms, 24 k-points, 1 k-point for the optics, 111 empty bands): 72 s on 16 vCPUs (Intel Xeon).", "Together these used 75 vCPU-minutes."]}}